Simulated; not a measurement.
{"formula": "MgNbCoIr", "space_group": "F-43m", "property": "orbital make-up of the electronic states", "method": {"name": "r²SCAN, with Löwdin's projections of the states", "program": "our DFT code", "known_error": "In our tests on 61 crystals, our DFT code and VASP agreed within 0.05 eV on a centre and 1 point on a share nine times in ten, but another choice of orbitals often changes a share by 10 to 60% of itself, and typically moves a centre by 0.1 eV, or by 0.3 for an early metal's d and 0.7 for a metal's p."}, "notes": ["Our DFT code projects the states on free atoms' orbitals, made orthogonal by Löwdin's method, and our own script averages over energy, so counts and shares are approximate.", "A shell's centre is the mean energy of the middle 80% of its filled states, over all its element's atoms, and its marks are the means around their 10% and 90% points. Its count includes its share of the bonds, so a formally empty shell has one too.", "Energies are from the Fermi level, and states are counted down to −12 eV, or −17 for Nb 4d. A shell may have gaps between its marks, so its centre is a mean and needn't be a level. Weight in a distant band can pull a mark far out, and the centre too.", "Densities of states are of both spins, and are converged to about 5%, except beside narrow peaks and in dips. Those at the Fermi level are averaged over about 0.1 eV, so beside a steep edge they take in its tail.", "The rest of the states lies in shells that aren't named, such as most elements' outer s, or in no orbital, as between the atoms. Most metals' empty p shells aren't projected on, so their neighbours' counts and shares take in part of that weight.", "These states are calculated without spin–orbit coupling, which would split Ir 5d.", "The remaining notes are on the crystal's structure and ground state.", "r²SCAN can give a metal moments that are too large, or that the real one lacks, and can choose the wrong order."], "values": {"filled_shells": {"Nb 4d": {"electrons_per_atom": 4.4, "centre_eV": -3.1, "lower_mark_eV": -5.2, "upper_mark_eV": -0.9}, "Co 3d": {"electrons_per_atom": 7.8, "centre_eV": -2.31, "lower_mark_eV": -4.0, "upper_mark_eV": -1.1}, "Ir 5d": {"electrons_per_atom": 8.1, "centre_eV": -3.44, "lower_mark_eV": -4.9, "upper_mark_eV": -1.7}}, "states_at_the_fermi_level_per_eV_per_atom": 0.41, "mean_states_per_eV_per_atom_in_ranges_from_the_fermi_level": {"−1.5 to 0 eV": 0.69, "−0.3 to 0 eV": 0.28, "0 to 0.3 eV": 0.54, "0 to 1.5 eV": 0.62}, "shares_at_the_fermi_level_percent": {"Nb 4d": 38, "Co 3d": 20, "Ir 5d": 16, "the rest": 27}, "states_at_the_fermi_level_per_eV_per_atom_of_its_element": {"Nb 4d": 0.61, "Co 3d": 0.32, "Ir 5d": 0.26}}, "structure": {"cell": {"a": 6.195}, "sites": [["Mg", "4a", 0, 0, 0], ["Nb", "4b", 0.5, 0.5, 0.5], ["Co", "4c", 0.25, 0.25, 0.25], ["Ir", "4d", 0.75, 0.75, 0.75]], "relaxed_in": "r²SCAN", "starting_structure": "a calculated one from the Alexandria database"}, "ground_state": {"method": "r²SCAN", "program": "our DFT code", "energy_above_hull_meV_per_atom": 0, "magnetic_order": "antiferromagnetic"}, "notes_on_the_results": {"notes": ["Within 1.5 eV of the Fermi level the density of states, per eV and atom and averaged over about 0.1 eV, is highest (1.43) at the upper end of that range. Within 1.5 eV of the Fermi level it is lowest (0.063) at +0.65 eV."]}, "run_times": {"this_property": ["Our DFT code, r²SCAN single point with density of states (8 atoms, 384 k-points, 2,475-point k-mesh for the density of states, spin-polarised): 25 s on 16 vCPUs (AMD EPYC)."]}}